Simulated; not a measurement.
{"formula": "NaAlGe", "space_group": "P4/nmm", "property": "sound speeds, the Debye temperature, and rough estimates of the thermal conductivity", "method": {"name": "Christoffel's equation for sound, starting from the crystal as relaxed in r²SCAN", "program": "VASP 6.6.1", "run_in": "r²SCAN", "by_quantity": ["Debye temperature, longitudinal speed of sound, transverse speed of sound: r²SCAN, from the elastic constants"], "in_general": "The elastic constants, from strained cells in the ground state's own method, give the speeds and the Debye temperature. Cahill's model gives the conductivity of a glass, and Slack's formula a rough one for the crystal, with no scattering calculated and the anharmonicity guessed from Poisson's ratio. In our test on 51 measured crystals, with r²SCAN's elastic constants, Slack's was typically off by a factor of 2.6, either way. The ground state's own program gives the stresses. Our own scripts fit the elastic constants to them, and apply the published formulas."}, "values": {"longitudinal_sound_speed_of_a_polycrystal_in_km/s": 4.92, "shear_sound_speed_of_a_polycrystal_in_km/s": 2.9, "Debye_mean_of_the_sound_speeds_in_km/s": 3.19, "highest_sound_speed_in_any_direction_in_km/s": 5.62, "lowest_sound_speed_in_any_direction_in_km/s": 2.56, "acoustic_impedance_of_a_polycrystal_in_MRayl": 15.9, "Debye_temperature_from_the_elastic_constants_in_K": 344, "least_lattice_thermal_conductivity_at_300_K_by_Cahill's_model_in_W/(m_K)": 0.72, "lattice_thermal_conductivity_at_300_K_by_Slack's_formula_in_W/(m_K)": null}, "structure": {"origin_choice": 2, "cell": {"a": 4.143, "c": 7.335}, "sites": [["Na", "2c", 0.25, 0.25, 0.3611], ["Al", "2a", 0.75, 0.25, 0], ["Ge", "2c", 0.25, 0.25, 0.786]], "relaxed_in": "r²SCAN", "starting_structure": "a measured one from the Crystallography Open Database"}, "notes_on_the_results": {"notes": ["Sound, from the elastic constants by VASP's r²SCAN: in a polycrystal 4.92 km/s lengthwise and 2.90 in shear, from a bulk modulus of 42.2 GPa, a shear modulus of 27.1 GPa and a density of 3.23 g/cm³. Its acoustic impedance is 15.9 MRayl.", "The three waves' speeds in km/s are 5.62, 2.70 and 2.56 along a; 4.58, 2.70 and 2.70 along c. Over all directions they range from 2.56 to 5.62.", "Debye temperature: 344 K, from a mean speed of 3.19 km/s, which is over the single crystal's directions and weights the slowest waves most.", "Cahill's model gives 0.72 W/(m K) at 300 K for the conductivity that its lattice would have as a glass, which is roughly the least that it could have.", "In r²SCAN it is a metal, whose electrons carry and scatter heat, so Slack's estimate is left out.", "Each strained cell's stress is from a further run on its relaxed atoms, which was restarted until that stress changed by under 0.004 GPa."]}, "run_times": {"this_calculation": ["The learned potential PET-OMat, finite-difference Hessian to precondition DFT's relaxation, 4 runs (6 atoms): 9 to 12 s each on 4 vCPUs (Intel Xeon), summing to 42 s.", "VASP, r²SCAN relaxation in a fixed cell for the elastic constants, 2 runs (6 atoms, 2,304 k-points): 10 min (3 steps) and 28 min (4 steps) on 32 vCPUs (AMD EPYC).", "VASP, r²SCAN relaxation in a fixed cell for the elastic constants, 2 runs (6 atoms, 2,304 k-points): 19 min (3 steps) and 34 min (5 steps) on 16 vCPUs (AMD EPYC).", "VASP, r²SCAN single point for the elastic constants, 4 runs (6 atoms, 2,304 k-points, restarted until its stress was steady): 5.9 to 14 min each on 16 vCPUs, summing to 39 min.", "Together these used 45 vCPU-hours."]}}